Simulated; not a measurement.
{"property": "core-level binding energies and their shifts (XPS)", "surface": "α-cristobalite SiO₂(101) with 4.9 single silanols per nm²", "species": "Sb(OEt)3 (triethoxoantimony), adsorbed whole. No atom of it is within bonding distance of the surface. It accepts 2 hydrogen bonds.", "structure_from": "r²SCAN+rVV10 in our DFT code relaxed it, after a search with a learned potential. It's the lowest structure found in which the adsorbate stays whole, and its reactions, which may lead lower, weren't searched for. In that functional it lies at -1.30 eV from the clean slab and the free adsorbate.", "series": ["Core levels after adsorption of compounds of Sb on α-cristobalite SiO₂(101) with 4.9 single silanols per nm², changing the ligands", "Core levels after adsorption of the compounds M(OEt)3 on α-cristobalite SiO₂(101) with 4.9 single silanols per nm², changing the central atom M", "Core levels after adsorption of Sb(OEt)3 on the metals, nitrides and oxides that meet in selective deposition, changing the surface"], "slab": "The slab was cut from the bulk crystal, with two sheets of tetrahedra. Its lowest layers are held at the bulk's places, and their cut bonds are capped with H. Its top was annealed with the learned potential PET-MAD-S 1.6, and r²SCAN+rVV10 then chose among several forms. Here its cell has 67 O, 32 Si, 31 H, Sb and 6 C in all, on 1.63 nm², which makes 0.61 of the added species per nm².", "definition": "A binding energy is the energy that takes one electron out of that atom's core shell, with the other electrons relaxed and the nuclei held, as in the main line of an X-ray photoelectron spectrum (XPS). It counts from the clean face's vacuum level, with the substrate's own lines held where they are on the clean face, as spectra are aligned in practice. A measured spectrum counts from the sample's Fermi level, and so lies several eV lower, so it's the distances between the lines here, the substrate's included, that compare with one. A shift is this line less the other, so that a positive one is a higher binding energy. Its initial-state part is the change in the depth of the shell's Kohn–Sham level without a hole, and its final-state part is the rest, which is negative where the hole is better screened. Satellites, multiplets and vibrations are left out.", "method": "Plane-wave PAW DFT in VASP 6.6.1, in r²SCAN, HSE06 and PBEsol, all on that one structure, with a cutoff of 450 eV, real-space projectors, Gaussian smearing of 0.05 eV, the Γ point, and the Coulomb kernel cut off across the vacuum. The PAW files are O, Si_GW, H, Sb_d_GW and C. Each energy is the difference of two self-consistent total energies, with and without the hole (ΔSCF). The hole is spherical and has no spin, and the rest of the core is frozen. The runs have no spin. The electron leaves the slab. Our own classical correction turns the thin slab, with a hole in every cell, into a thick solid with one hole. It treats the hole as a charge in a layered dielectric (after Komsa and Pasquarello, Phys. Rev. Lett. 110, 095505, 2013), whose permittivity is the slab's own answer to a field in r²SCAN. With a hole the bands' fillings are held, with few or no empty bands, so VASP's warnings of too few bands and of their order are expected. The energy is minimised until a step gains under 3 meV, or for at most 16 steps (twice, if those still gain over 30), in PBEsol from the ground state's orbitals, and then in each other functional from the last one's. That aims at the state which grows out of the ground state, though where the hole pulls an empty level down, electrons can drift into it. Charges are Bader's, from critic2, and count the hole's own. They're only a rough guide to a shift, since a hole makes its atom's basin swell, and the border between two atoms of one element moves easily. So a species' gain of Bader electrons overstates what the hole draws from the slab, most of all where its atom is bonded to the surface. A bond here is a distance within about 0.4 Å of the sum of two covalent radii.", "scale": "The calculation gives only differences, so each functional is made to match one measured line of each element, which no shift depends on: Sb 3d5/2 at 528.2 eV from the Fermi level in antimony (as given by the X-Ray Data Booklet), with HSE06 made to match r²SCAN on SbH3 gas instead; O 1s at 539.9 eV in H2O gas (as given by Ozaki et al., 2016); C 1s at 290.84 eV in CH4 gas (as given by Wang and Chong, 2025); Si 2p3/2 at 107.1 eV in SiH4 gas (our estimate from the 107.3 eV that Ozaki et al., 2016 give for Si 2p, which we take for the doublet's centre). ", "known_errors": "Our lab check was on OH, water and small molecules on oxides, half of them on TiO₂. r²SCAN missed 14 measured shifts between two lines of one element in one sample by 0.30 eV on average, or 11% of their mean size (HSE06 by 0.31 eV and PBEsol by 0.29 eV), and by 1.1 at most, and had the right sign in 14 of the 14 of 0.2 eV or more. It missed 4 distances between lines of unlike elements by 0.34 eV on average, or 0.16% (HSE06 by 0.26 eV and PBEsol by 0.53 eV), and by 0.5 at most. That met our own marks. It had no case like this one, with such a species on this sort of substrate, so these values' errors may be larger. The scale of Sb is set in a metallic crystal, and carries over to other materials less well. On such scales r²SCAN's binding energies of gases were off from measurements by -0.1 to +0.1 eV for Sn, -1.2 to -0.3 eV for Ti, -1.1 to -0.3 eV for Cr, +0.3 to +0.4 eV for Fe and +0.2 to +0.9 eV for Co (at most 0.3%), and no other element was tested. A distance between such a line and another element's has that error too, and shifts between like compounds should be surer. On the molecules by which we chose the PAW files, r²SCAN's shifts differed on average from those of all-electron PySCF, whose whole core relaxes, by 0.01 eV for Sb (0%; 3 molecules; 0.03 eV in the final-state part alone), 0.03 eV for O (2%; 8 molecules; 0.05 eV in the final-state part alone), 0.05 eV for C (1%; 10 molecules; 0.03 eV in the final-state part alone) and 0.18 eV for Si (7%; 6 molecules; 0.11 eV in the final-state part alone). In tests on a few insulators and semiconductors, a line moved by 0.03 eV on average and 0.16 at most with the holes twice as far apart, at the same coverage (21 holes, in PBEsol); by 0.03 eV on average and 0.10 at most with a thicker slab (9 holes, in PBEsol); by 0.01 eV on average and 0.08 at most with a finer k-mesh (15 holes, in PBEsol); by 0.03 eV on average and 0.13 at most with a cutoff of 600 eV and exact projectors (9 holes, in r²SCAN). Between our thin slabs of one compound, the distance of the substrate's own lines from each other varies by up to about 0.4 eV (0.7 in SrTiO₃). No shift of a surface species from a free molecule was checked against measurements, and such a one also has the error of the face's vacuum level. The lines are for this coverage, and include the field of the species in the other cells. In three PBEsol tests outside metals, a quarter of the coverage moved a line by 0.14 to 0.37 eV, or 14 to 27% of the species' change to the vacuum level. A line also depends on its structure: bonds 0.02 Å shorter moved one molecule's Hf 4f by 0.22 eV.", "substrate": {"about": "Its own lines are of a hole on one atom near the clean slab's middle, which is only 4 Å under its outermost atoms, moved by their initial-state shifts to the mean of that element's atoms there.", "binding_energy_eV": {"Si 2p3/2": {"r²SCAN": 108.64, "HSE06": 108.69, "PBEsol": 108.4}, "O 1s": {"r²SCAN": 537.97, "HSE06": 537.95, "PBEsol": 537.94}}, "electronic_permittivity_in_the_slab's_middle_in_r²SCAN": 2.2, "change_of_the_vacuum_level_from_the_clean_face's_in_r²SCAN_eV": -0.38}, "lines": [{"line": "Sb 3d5/2", "atom": "Sb1", "which_is": "Sb in Sb(OEt)3 (which has no bond to the surface), bonded to 3 O", "atoms_like_it_with_itself": 1, "bond_lengths_ang": {"O": [1.95, 1.98, 1.99]}, "height_over_the_clean_face's_outermost_heavy_atom_ang": 1.1, "doubt": "Its energy was slow to settle, probably as electrons drifted into a level that the hole pulls down. So every functional's value may include some or all of that transfer, and a measured line may be split, or lie higher. ", "binding_energy_eV": {"r²SCAN": 535.92, "HSE06": 536.07, "PBEsol": 535.85}, "shifts": [{"from": "free Sb(OEt)3's Sb bonded to 3 O", "eV": {"r²SCAN": 0.03, "HSE06": 0.04, "PBEsol": 0.03}, "initial-state_part_in_r²SCAN_eV": 0.72, "final-state_part_in_r²SCAN_eV": -0.69}], "in_r²SCAN": {"bader_charge_without_and_with_the_hole_e": [1.92, 2.28], "species'_gain_of_bader_electrons_with_the_hole": 0.11, "correction_for_the_hole's_images_already_included_eV": 2.22}}, {"line": "O 1s", "atom": "O2", "which_is": "O in Sb(OEt)3 (which has no bond to the surface), bonded to C and Sb", "atoms_like_it_with_itself": 3, "bond_lengths_ang": {"C": [1.44], "Sb": [1.99]}, "hydrogen_bonds": ["accepted from O, 1.76 Å from the H"], "height_over_the_clean_face's_outermost_heavy_atom_ang": 1.7, "doubt": "Its energy was slow to settle, probably as electrons drifted into a level that the hole pulls down. So every functional's value may include some or all of that transfer, and a measured line may be split, or lie higher. ", "binding_energy_eV": {"r²SCAN": 537.1, "HSE06": 537.06, "PBEsol": 537.25}, "shifts": [{"from": "the substrate's own line", "eV": {"r²SCAN": -0.87, "HSE06": -0.89, "PBEsol": -0.69}, "initial-state_part_in_r²SCAN_eV": -0.12, "final-state_part_in_r²SCAN_eV": -0.75}, {"from": "free Sb(OEt)3's O bonded to C and Sb", "eV": {"r²SCAN": 0.14, "HSE06": 0.12, "PBEsol": 0.15}, "initial-state_part_in_r²SCAN_eV": 0.84, "final-state_part_in_r²SCAN_eV": -0.7}], "in_r²SCAN": {"bader_charge_without_and_with_the_hole_e": [-1.18, -0.71], "species'_gain_of_bader_electrons_with_the_hole": 0.1, "range_of_the_like_atoms'_initial-state_shifts_from_this_one_eV": [-0.23, 0.13], "correction_for_the_hole's_images_already_included_eV": 2.22}}, {"line": "C 1s", "atom": "C3", "which_is": "C in Sb(OEt)3 (which has no bond to the surface), bonded to 2 H, O and C", "atoms_like_it_with_itself": 3, "bond_lengths_ang": {"H": [1.09, 1.09], "O": [1.44], "C": [1.51]}, "height_over_the_clean_face's_outermost_heavy_atom_ang": 2.9, "doubt": "Its energy was slow to settle, probably as electrons drifted into a level that the hole pulls down. So every functional's value may include some or all of that transfer, and a measured line may be split, or lie higher. ", "binding_energy_eV": {"r²SCAN": 291.89, "HSE06": 291.89, "PBEsol": 291.96}, "shifts": [{"from": "free Sb(OEt)3's C bonded to 2 H, O and C", "eV": {"r²SCAN": 0.11, "HSE06": 0.08, "PBEsol": 0.16}, "initial-state_part_in_r²SCAN_eV": 0.6, "final-state_part_in_r²SCAN_eV": -0.49}], "in_r²SCAN": {"bader_charge_without_and_with_the_hole_e": [0.46, -0.59], "species'_gain_of_bader_electrons_with_the_hole": 0.07, "range_of_the_like_atoms'_initial-state_shifts_from_this_one_eV": [-0.06, 0.04], "correction_for_the_hole's_images_already_included_eV": 2.32}}, {"line": "C 1s", "atom": "C4", "which_is": "C in Sb(OEt)3 (which has no bond to the surface), bonded to 3 H and C", "atoms_like_it_with_itself": 3, "bond_lengths_ang": {"H": [1.09, 1.09, 1.09], "C": [1.51]}, "height_over_the_clean_face's_outermost_heavy_atom_ang": 2.9, "doubt": "Its energy was slow to settle, probably as electrons drifted into a level that the hole pulls down. So every functional's value may include some or all of that transfer, and a measured line may be split, or lie higher. ", "binding_energy_eV": {"r²SCAN": 290.45, "HSE06": 290.43, "PBEsol": 290.51}, "shifts": [{"from": "free Sb(OEt)3's C bonded to 3 H and C", "eV": {"r²SCAN": 0.02, "HSE06": 0.0, "PBEsol": 0.05}, "initial-state_part_in_r²SCAN_eV": 0.56, "final-state_part_in_r²SCAN_eV": -0.54}], "in_r²SCAN": {"bader_charge_without_and_with_the_hole_e": [0.06, -1.08], "species'_gain_of_bader_electrons_with_the_hole": 0.05, "range_of_the_like_atoms'_initial-state_shifts_from_this_one_eV": [-0.12, 0.05], "correction_for_the_hole's_images_already_included_eV": 2.33}}], "agreement_of_the_functionals": {"shifts_whose_sign_they_agree_on": 2, "shifts_whose_sign_they_disagree_on": 0, "other_shifts_within_0.1_eV_of_zero_in_one_or_more": 3, "their_mean_span": "0.08 eV, or 33% of the shifts' mean size"}, "clean_face's_top_atoms'_binding_energies_in_r²SCAN_eV": ["O bonded to H and Si, 0.3 Å deep: 538.52", "O bonded to 2 Si, 1.3 Å deep: 538.13", "O bonded to 2 Si, 1.9 Å deep: 538.04", "O bonded to 2 Si, 2.9 Å deep: 537.98"], "structure": {"about": "In Å, with z along the outward normal. The atoms with lines are numbered, and the rest of the species and the slab's nearest atoms follow.", "cell_ang": [[12.857, 0.0, 0.0], [-2.052, 12.692, 0.0], [0.0, 0.0, 23.0]], "atoms": ["Sb1 0.00 0.00 0.00", "O2 0.99 -1.60 0.64", "C3 -1.94 -1.35 1.83", "C4 -2.44 -2.77 1.79", "O -1.70 -0.89 0.49", "H -2.65 -3.13 2.80", "H -3.35 -2.85 1.20", "H -1.68 -3.43 1.36", "H -2.68 -0.69 2.29", "H -1.02 -1.28 2.42", "C 3.10 -2.77 0.52", "C 2.43 -1.44 0.72", "H 4.18 -2.66 0.63", "H 2.91 -3.17 -0.48", "H 2.76 -3.50 1.26", "H 2.67 -1.02 1.70", "H 2.78 -0.73 -0.04", "C -0.74 3.05 1.00", "C 0.35 2.35 1.78", "O 0.28 0.92 1.70", "H -1.73 2.68 1.28", "H -0.61 2.92 -0.08", "H -0.72 4.13 1.19", "H 1.33 2.68 1.45", "H 0.26 2.58 2.85", "H -3.06 -0.51 -0.40", "H 0.43 -2.99 -0.28", "H -2.59 -3.55 -0.99", "O -3.81 -0.18 -0.97", "O 0.12 -3.54 -1.04", "O -3.45 -3.81 -1.34", "O 1.56 -1.77 -2.41", "O 1.96 2.50 -1.31", "H 2.83 2.80 -1.01", "O -1.02 3.75 -2.90", "O 2.68 -5.05 -2.83", "H 2.98 -6.91 -0.76", "O -2.16 1.41 -2.36", "O -1.63 5.74 -1.36", "O 2.71 0.58 -2.98", "O 4.08 -1.59 -3.09", "Si 0.30 -2.79 -2.47", "Si 2.62 -0.98 -3.36", "O 5.86 -0.57 -1.37", "Si -1.15 2.20 -3.34", "O 5.29 -4.89 -2.37", "O 0.33 1.57 -3.16", "Si 4.01 -5.88 -2.42", "O 3.83 -6.52 -0.94"]}, "run_times": ["the ground state of a slab in VASP, in PBEsol and then r²SCAN and then HSE06, with its answer to a field (137 atoms): 2,975 s on 16 vCPUs (AMD EPYC).", "a core hole of a slab in VASP, in PBEsol and then r²SCAN and then HSE06, 4 runs (137 atoms): 1,462 to 2,557 s each on 16 vCPUs (AMD EPYC, Intel Xeon)."]}